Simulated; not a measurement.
{"formula": "AgAsSe2", "space_group": "R-3m", "property": "relaxed structure and ground state", "method": {"name": "vdW-DF-cx", "program": "VASP 6.6.1", "in_general": "The crystal is relaxed with density functional theory in VASP, a plane-wave PAW code, using vdW-DF-cx, a nonlocal van der Waals functional, with spin. DFT starts from a learned potential's guess (PET-MAD or PET-OMat) where that lies near the starting structure, and from the starting structure too where the guess goes far. A few collinear magnetic orders are tried wherever a moment survives, and the relaxation keeps the starting symmetry unless such an order lowers it. All this is at 0 K, for perfectly ordered crystals, without zero-point energy, spin–orbit coupling or a Hubbard U. VASP gives the energies, forces and stresses, and our own optimiser moves the atoms and the cell, with the stress corrected for the finite cutoff."}, "values": {"volume_Å3_per_atom": 20.89, "density_g_per_cm3": 6.77, "formation_energy_eV_per_atom": -0.084, "band_gap_eV": 0.0, "magnetic_order": "none"}, "structure": {"cell": {"a": 3.882, "c": 19.203}, "sites": [["Ag", "3a", 0, 0, 0], ["As", "3b", 0, 0, 0.5], ["Se", "6c", 0, 0, 0.2473]], "relaxed_in": "vdW-DF-cx", "starting_structure": "a measured one from the Crystallography Open Database", "before_relaxation": {"space_group": "R-3m", "cell": {"a": 3.915, "c": 20.376}, "sites": [["Ag", "3a", 0, 0, 0], ["As", "3b", 0, 0, 0.5], ["Se", "6c", 0, 0, 0.24]]}}, "measured": ["Measured at an unlisted temperature: a = 3.915 Å and c = 20.376 Å (Izvestiya Vysshikh Uchebnykh Zavedenii, Khimiya i Khimicheskaya Tekhnologiya 28, 7, 1985; COD 1509200). The relaxed volume is 7.3% smaller. In the measured cell, the relaxed fractional coordinates put every atom within 0.15 Å of its measured place. One Ag atom's 6 nearest Se in the measured crystal lie at a mean of 2.95 Å, and in the relaxed one the same atoms lie at a mean of 2.78 Å. Either the calculation or the measurement may be at fault, since published coordinates are often much less sure than the cell."], "notes_on_the_results": {"notes": ["Relaxed AgAsSe₂: space group R-3m, 4 atoms in the primitive cell, 20.89 Å³ per atom, 6.77 g/cm³", "Neighbours: Ag has 6 Se at 2.78 Å [AgSe₆ octahedron]. As has 6 Se at 2.72 Å [AsSe₆ octahedron]. Se has 3 As at 2.72 Å and 3 Ag at 2.78 Å. The shortest Ag–Ag distance is 3.88 Å.", "Formation energy: −0.084 eV per atom, from fcc Ag (space group Fm-3m), grey As (space group R-3m) and trigonal Se (space group P3_121).", "Magnetism: no moments. No lower state came from starting with parallel spins.", "Band gap (vdW-DF-cx): none, as the valence and conduction bands overlap, by at least 0.20 eV. The density of states at the Fermi level, averaged over about 0.1 eV, is 0.14 per eV per atom."]}, "run_times": {"this_calculation": ["VASP, vdW-DF-cx single point, 3 runs (4 atoms, light settings): from 19 s (256 k-points) to 46 s (256 k-points, spin-polarised) on 16 vCPUs, summing to 88 s.", "The learned potential PET-OMat, finite-difference Hessian to precondition DFT's relaxation, 3 runs (4 atoms): 11 to 12 s each on 4 vCPUs (AMD EPYC), summing to 34 s.", "VASP, vdW-DF-cx relaxation, 3 runs (4 atoms): from 50 s (108 k-points, 4 steps) to 93 s (1,372 k-points, 3 steps) on 16 vCPUs, summing to 3.9 min.", "VASP, vdW-DF-cx single point with band energies (4 atoms, 500 k-points, bands at 764 k-points): 85 s on 16 vCPUs (AMD EPYC).", "Together these used 1.8 vCPU-hours."]}}